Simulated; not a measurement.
{"series": "Grain boundaries in Ta (bcc): symmetric tilt about [11-2]", "what_changes": "the tilt angle, which is 0° on (1-10)", "about": "These values are gathered from the members' own records, and the series may have further members that aren't given here. A pair of members is compared in the methods that have both. The methods disagree on it if two put it in opposite orders, each by more than any stated margin, and it's otherwise too close to tell if one is within that margin. Signs are counted likewise. A percentage is null where the mean size is within the margin. Agreement between methods doesn't show that they're right.", "quantities": [{"quantity": "the boundary's energy, in J/m²"}, {"quantity": "the work of separation, in J/m²"}, {"quantity": "the excess volume, in Å³/Å²", "methods_and_checks": ["DFT at 0 K in the DFT code, on the lowest form that a search with potentials found, but for any that was set aside. r²SCAN relaxed it, and PBEsol and RPBE are single points, scaled to their own bulk volumes. The parted faces keep the boundary's repeat, with no larger reconstruction, and may keep part of the boundary. This sort missed its lab check, of clean boundaries in metals. The median of three of our higher-energy boundaries stood for a polycrystal. The energies were measured hot, and ours are at 0 K. Works of separation are unchecked."], "members": [{"member": "27.5°, Σ53 (6-41)[11-2] symmetric tilt boundary", "note": "The grains are distorted even in their middles (an atom's neighbours lie up to 0.16 Å from their places), so the two boundaries interact. ", "r²SCAN": 0.2}, {"member": "30.4°, Σ87 (11 -7 2)[11-2] symmetric tilt boundary", "note": "The grains are distorted even in their middles (an atom's neighbours lie up to 0.15 Å from their places), so the two boundaries interact. ", "r²SCAN": 0.16}, {"member": "38.6°, Σ55 (9-52)[11-2] symmetric tilt boundary", "note": "The grains are distorted even in their middles (an atom's neighbours lie up to 0.30 Å from their places), so the two boundaries interact. ", "r²SCAN": 0.24}, {"member": "44.4°, Σ21 (4-21)[11-2] symmetric tilt boundary", "r²SCAN": 0.23}, {"member": "52.2°, Σ31 (7-32)[11-2] symmetric tilt boundary", "r²SCAN": 0.21}, {"member": "63.0°, Σ11 (113)[1-10] symmetric tilt boundary", "r²SCAN": 0.24}, {"member": "70.0°, Σ73 (11 -3 4)[11-2] symmetric tilt boundary", "note": "A lower candidate was set aside, since its grains had distorted to their middles or its relaxation hadn't ended. The grains are distorted even in their middles (an atom's neighbours lie up to 0.30 Å from their places), so the two boundaries interact. ", "r²SCAN": 0.18}, {"member": "88.8°, Σ49 (9-14)[11-2] symmetric tilt boundary", "note": "The grains are distorted even in their middles (an atom's neighbours lie up to 0.25 Å from their places), so the two boundaries interact. ", "r²SCAN": 0.17}, {"member": "101.5°, Σ5 (210)[001] symmetric tilt boundary", "note": "The grains are distorted even in their middles (an atom's neighbours lie up to 0.30 Å from their places), so the two boundaries interact. ", "r²SCAN": 0.26}, {"member": "111.5°, Σ79 (11 1 6)[11-2] symmetric tilt boundary", "r²SCAN": 0.23}, {"member": "117.0°, Σ33 (714)[11-2] symmetric tilt boundary", "note": "The grains are distorted even in their middles (an atom's neighbours lie up to 0.14 Å from their places), so the two boundaries interact. ", "r²SCAN": 0.26}, {"member": "122.9°, Σ35 (513)[11-2] symmetric tilt boundary", "note": "The grains are distorted even in their middles (an atom's neighbours lie up to 0.19 Å from their places), so the two boundaries interact. ", "r²SCAN": 0.24}, {"member": "135.6°, Σ7 (321)[-111] symmetric tilt boundary", "r²SCAN": 0.09}, {"member": "149.6°, Σ29 (423)[11-2] symmetric tilt boundary", "r²SCAN": 0.11}, {"member": "156.9°, Σ25 (534)[11-2] symmetric tilt boundary", "r²SCAN": 0.12}, {"member": "164.5°, Σ55 (756)[11-2] symmetric tilt boundary", "r²SCAN": 0.12}, {"member": "168.3°, Σ97 (978)[11-2] symmetric tilt boundary", "note": "The grains are distorted even in their middles (an atom's neighbours lie up to 0.21 Å from their places), so the two boundaries interact. ", "r²SCAN": 0.16}, {"member": "180.0°, Σ3 (111)[1-10] symmetric tilt boundary", "note": "Few or none of the search's random starts led straight to this form, so a lower one may well exist. The grains are distorted even in their middles (an atom's neighbours lie up to 0.20 Å from their places), so the two boundaries interact. ", "r²SCAN": 0.2}]}]}